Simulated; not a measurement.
{"formula": "Tl4Ce3YS8", "space_group": "R-3m", "property": "lattice thermal conductivity", "of": {"temperature_K": 300}, "method": {"name": "the phonons' Boltzmann equation with three-phonon, four-phonon and isotope scattering but none by spins, and wave-like tunnelling between branches, on forces from r²SCAN+rVV10", "program": "The DFT code, phono3py 4.13 and FourPhonon 1.3, with our own scripts for the force constants", "known_error": "In our test of r²SCAN near 300 K on 44 crystals that are bonded in three dimensions, it lay typically 13% above single crystals' measured values and 50% above polycrystals', and one in ten was off by a factor of 2. None of those was a metal or a magnet, or held hydrogen."}, "notes": ["Ce and Y are ordered here on sites with like surroundings, over which a real sample may mix them at random. The conductivity is the ordered model's. Scattering by disorder is left out, so the disordered alloy's may be several times lower, above all where it mixes unlike masses.", "The conductivity is a mean over directions, for the perfect lattice as it is at 0 K, whether or not that survives to this temperature.", "The force constants were fitted to the forces in 84 randomly displaced supercells, with Born charges found by perturbation theory with PBEsol+U, on the crystal as relaxed in that, with a U of 4 eV on Ce.", "The forces are those of the ferromagnetic state that was calculated, at 0 K. Heat that the spins carry is left out, and so is their scattering of phonons. That scattering would lower the lattice's part, above all where the spins are disordered. In our test at 300 K, MnF₂, MnO and MnTe, and NiO and Fe₂O₃ with a U, came out at 0.7 to 1.4 times their measured conductivities, but Cr₂O₃ at 3.4 times.", "The strongest bonds set the cubic forces' share, which says little of a loosely held atom.", "The carriers' medians are weighted by the heat that each mode carries, and that of the free path needn't be the product of the other two. These medians follow whichever modes still carry the heat, so more scattering can raise them.", "Branches are counted from the lowest at each wavevector.", "The phonons' mesh has 441 wavevectors, and a listed mode's share of the heat is that of all its equivalent wavevectors together. The modes nearest Γ also stand for the longer waves that the mesh misses, so their shares, and those of the lowest frequencies, depend on the mesh. The four-phonon rates are sampled at random, so the lifetime and share of a mode that is scattered mostly that way can be far off.", "Tunnelling between branches is in the conductivity, and is left out of the shares of the heat and of the medians.", "This cell is nearly made up of copies of a smaller one, whose branches it folds together, so tunnelling's share isn't settled. In our test, on structures that a learned potential relaxed and with its forces, practically pure MgO, Si and AlN in cells of 16 to 64 atoms got 11 to 25% less conductivity than in their own cells, and up to 22% of it counted as tunnelling, against under 1%.", "An element's sites are numbered in the order in which the structure lists them.", "The heat capacity and the diffusivity too are the vibrations' alone.", "Wavevectors q are in the reciprocal axes of the conventional cell.", "The vibrations are calculated without spin–orbit coupling, which can shift them with such heavy atoms.", "The remaining notes are on the crystal's structure and ground state.", "r²SCAN leaves the 4f electron of trivalent Ce at the Fermi level, which can make an insulator a metal. A partly filled 4f shell has several states in r²SCAN, and a calculation can end in one that is up to 0.1 eV per atom above the lowest.", "With spin–orbit coupling a gap in r²SCAN+rVV10 is usually too narrow, so it needn't be nearer the real one than the gap without.", "r²SCAN+rVV10 can choose the wrong magnetic order, or give one to a crystal that really has none."], "caution": "Some of these results are doubtful; see the notes after them.", "values": {"conductivity_W_per_m_K": 1.4, "conductivity_by_axis_W_per_m_K": {"a": 1.6, "b": 1.6, "c": 1.1}, "isotopically_pure_conductivity_W_per_m_K": 1.4, "conductivity_in_100_nm_grains_W_per_m_K": 1.1, "conductivity_by_axis_within_one_100_nm_grain_W_per_m_K": {"a": 1.3, "b": 1.3, "c": 0.76}, "frequency_below_which_heat_is_carried_in_100_nm_grains_cm-1": {"50%": 72, "90%": 188}, "percent_of_heat_by_the_lowest_three_branches_in_100_nm_grains": 34, "lattice_thermal_diffusivity_mm2_per_s": 0.99, "isochoric_heat_capacity_MJ_per_m3_K": 1.44, "heat_carriers": {"median_free_path_nm": 10, "median_speed_km_per_s": 1.6, "median_lifetime_ps": 5.4, "percent_of_heat_capacity_that_carries_half_the_heat": 1.9}, "frequency_below_which_heat_is_carried_cm-1": {"50%": 47, "90%": 142}, "percent_of_heat_by_frequency_cm-1": {"0 to 25": 39, "25 to 50": 12, "50 to 75": 10, "75 to 100": 16, "100 to 125": 8, "125 to 150": 6, "150 to 175": 0, "175 to 200": 3, "200 to 225": 3, "over 225": 3}, "percent_of_heat_by_branch": {"1": 21, "2": 15, "3": 12, "4": 0, "5": 0, "6": 0, "7 to 48": 52}, "modes_that_carry_the_most_heat": [{"branch": 3, "at": "q = (1/7, 0, 0)", "equivalent_wavevectors": 6, "frequency_cm-1": 23, "speed_km_per_s": 3.0, "lifetime_ps": 27, "percent_of_heat": 4.9}, {"branch": 1, "at": "q = (0, 1/7, 1/3)", "equivalent_wavevectors": 6, "frequency_cm-1": 14, "speed_km_per_s": 1.6, "lifetime_ps": 110, "percent_of_heat": 4.4}, {"branch": 2, "at": "q = (0, 1/7, 1/3)", "equivalent_wavevectors": 6, "frequency_cm-1": 14, "speed_km_per_s": 1.7, "lifetime_ps": 91, "percent_of_heat": 4.1}, {"branch": 3, "at": "q = (0, 0, 1/3)", "equivalent_wavevectors": 2, "frequency_cm-1": 18, "speed_km_per_s": 3.5, "lifetime_ps": 62, "percent_of_heat": 3.9}, {"branch": 2, "at": "q = (1/7, 0, 0)", "equivalent_wavevectors": 6, "frequency_cm-1": 14, "speed_km_per_s": 2.1, "lifetime_ps": 36, "percent_of_heat": 3.1}, {"branch": 1, "at": "q = (1/7, 0, 1/3)", "equivalent_wavevectors": 6, "frequency_cm-1": 16, "speed_km_per_s": 1.9, "lifetime_ps": 40, "percent_of_heat": 2.3}, {"branch": 1, "at": "q = (1/7, 0, 2/3)", "equivalent_wavevectors": 6, "frequency_cm-1": 21, "speed_km_per_s": 1.5, "lifetime_ps": 73, "percent_of_heat": 2.1}, {"branch": 1, "at": "q = (1/7, 1/7, 1/3)", "equivalent_wavevectors": 12, "frequency_cm-1": 21, "speed_km_per_s": 1.6, "lifetime_ps": 31, "percent_of_heat": 2.0}], "heat_capacity_weighted_anharmonic_linewidth_percent_of_frequency": 3.2, "that_linewidth_without_four_phonon_scattering_percent": 2.0, "cubic_forces_at_classical_thermal_displacements_percent_of_harmonic": 20, "four_phonon_percent_of_heat_carrying_phonons_scattering": 19, "tunnelling_percent_of_conductivity": null}, "structure": {"cell": {"a": 8.291, "c": 22.204}, "sites": [["Tl", "3a", 0, 0, 0], ["Tl", "9e", 0.5, 0, 0], ["Ce", "9d", 0.5, 0, 0.5], ["Y", "3b", 0, 0, 0.5], ["S", "6c", 0, 0, 0.2359], ["S", "18h", 0.1622, 0.8378, 0.5679]], "relaxed_in": "r²SCAN+rVV10", "starting_structure": "a calculated one from the Alexandria database"}, "ground_state": {"method": "r²SCAN+rVV10", "program": "dft", "energy_above_hull_meV_per_atom": 4, "magnetic_order": "ferromagnetic", "kind_of_order_is_decided_in_this_method": false}, "notes_on_the_results": {"notes": ["The conductivity would be 26% higher without four-phonon scattering, and unchanged in the relaxation-time approximation.", "Our own correction for the longest sound waves, which phono3py's mesh samples poorly, gives 10% of the conductivity.", "The grains' walls are taken to scatter every phonon. The conductivity in grains includes 0.19 W/(m K) of tunnelling, which was calculated again with the walls' scattering added to the modes' widths. The values by axis within one grain include tunnelling.", "Tunnelling isn't calculated again for the mean values without four-phonon scattering and with one isotope of each element, but is held at 0.19 W/(m K).", "By the fitted force constants, the lowest optical mode at Γ is 33 cm⁻¹, moving the atoms mostly along c, with 98% of its kinetic energy on Tl (75% on Tl1 and 23% on Tl2); and the lowest mode of the waves that double the cell, at q = (0, 1/2, 1), is 27 cm⁻¹, with 65% of its kinetic energy on Tl (65% on Tl2), 24% on Ce and 11% on S. Under 40 cm⁻¹ the fit can be off by tens of cm⁻¹, and can hide a weak instability. A mode can be low because its atoms are heavy, so these shares needn't show which atom is held most loosely.", "The fitted force constants give no imaginary phonon.", "Its stability wasn't tested further by a spectrum from frozen waves.", "The remaining notes are on the crystal's structure and ground state.", "The magnetic order is undecided, since the lowest states are too close to rank with confidence.", "Beside the open 4f shell of trivalent Ce, the gap in r²SCAN+rVV10 usually opens at the 4f levels, and one of this size was typically a third of HSE06's in our tests."]}, "run_times": {"this_property": ["Drawing of randomly displaced supercells: 2 s on 4 vCPUs (AMD EPYC).", "r²SCAN+rVV10 single point, 88 runs (spin-polarised): from 30 s (48 atoms, 4 k-points) to 4.7 min (80 atoms, 4 k-points) on 16 vCPUs, summing to 3.0 h.", "PBEsol+U single point, 4 runs (16 atoms, spin-polarised): from 14 s (16 k-points, light settings) to 1.7 min (25 k-points) on 4 vCPUs (Intel Xeon), summing to 2.9 min.", "PBEsol+U search for the lowest filling of the orbitals, 2 runs (16 atoms, 9 k-points, spin-polarised, light settings): 16 to 35 s each on 4 vCPUs (Intel Xeon).", "PBEsol+U relaxation (16 atoms, 25 k-points, spin-polarised, 6 steps): 2.4 min on 4 vCPUs (Intel Xeon).", "PBEsol+U relaxation (16 atoms, 108 k-points, spin-polarised, 2 steps): 79 s on 16 vCPUs (Intel Xeon).", "PBEsol+U single point with band energies, 2 runs (16 atoms, 108 k-points, spin-polarised): 19 s (bands at 36 k-points) and 32 s (bands at 13 k-points) on 16 vCPUs.", "PBEsol+U DFPT permittivity and Born charges with their ground state (16 atoms, 4×4×4 k-mesh, 6×6×6 k-mesh for the field's response in a reduced basis, spin-polarised): 5.6 min on 16 vCPUs (Intel Xeon).", "phono3py and FourPhonon, phonon Boltzmann transport with three-phonon scattering and randomly sampled four-phonon processes, after a fit of force constants to given forces (16 atoms, 441 three-phonon q-points): 2.5 min on 16 vCPUs (AMD EPYC).", "Together these used 51 vCPU-hours."]}}